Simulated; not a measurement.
{"material": "amorphous In₅₂Sn₂₈Zn₂₀ oxide", "family": "amorphous oxide semiconductors", "design": {"base": "In", "second": "Sn", "second_percent": 28, "third": "Zn", "third_percent": 20, "fourth": null, "fourth_percent": 0}, "nominal_atomic_percent": {"In": 20.47, "O": 60.63, "Sn": 11.02, "Zn": 7.87}, "method": "The learned potential PET-MAD-S 1.6 cooled 6 melts of about 100 atoms (starting temperature 3300 to 4200 K) at 73 to 93 K/ps, with its pressure corrected to DFT's, to 45% of their starting temperature, and then to 300 K in a few ps. r²SCAN+rVV10 then relaxed each glass's atoms and volume at 0 K. Springs kept the hot anions from pairing. So fast a quench leaves more disorder than a real glass has, and the composition may really crystallise or unmix. VASP then calculated the cells in r²SCAN+rVV10 at one k-point, without spin. A cell counts as relaxed if no force is over 0.15 eV/Å. A learned potential proposes how the ions follow a strain or a field, and directions in which it slides are pinned. That can leave one cell's modulus a fifth too high. The moduli are Voigt's averages, an upper bound. Neighbours are counted within 1.32 times the cation's usual distance to its three nearest anions, and their means are over the cations. The mean bond length averages each kind of bond's median. The formation energy is from the elements' crystals and molecules, whose runs had their own cutoff and k-meshes, with no correction. The electrons' responses are plain r²SCAN's. ε∞ is from our DFT code, by perturbation theory on a 3×3×3 mesh, with the cells as VASP had relaxed them. The ions' part of κ is VASP's, with Born charges from a finite field at one k-point. The spectrum is VASP's, of independent electrons on a 3×3×3 mesh, with the empty bands raised by HSE06's shift. Tauc's line is fitted where α is 30,000 to 200,000 per cm, and no gap is given where it ends well below the cells' lowest transitions. The index is at 633 nm, from our DFT code's ε∞, with that spectrum's dispersion.", "check_against_measurements": {"summary": "Against measurements on dense films and bulk glasses of oxides and oxynitrides, this method's mean error, and its root-mean-square error in a change, were: density 1% low and 5% (45 cases); Young's modulus 18% low and 21% (29 cases); index 1% high and 3% (34 cases); dielectric constant κ 3% low and 37% (76 cases); Tauc gap 13% low and 23% (31 cases, and 1 with no value). Over amorphous materials of all sorts, they were 1% high and 2% for 50 bond lengths, and 1% high and 13% for 53 coordination numbers. No formation energy or thermal conductivity was compared. Those cases had ε∞ from VASP's finite field at one k-point, so the index and κ with our DFT code's ε∞ haven't been compared with measurements.", "properties": {"density": {"bar": "met", "least_change_taken_as_resolved": "12%"}, "Young's modulus": {"bar": "missed, with an error in a change of 21% (23% among films), against a bar of 11% and 64% for predicting no change", "least_change_taken_as_resolved": "26%"}, "refractive index": {"bar": "missed, with an error in a change of 4.1% among films, against a bar of 3.5% and 19% for predicting no change", "least_change_taken_as_resolved": "7%"}, "dielectric constant κ": {"bar": "missed, with an error in a change of 37% (45% among films), against a bar of 15% and 90% for predicting no change", "least_change_taken_as_resolved": "57%"}, "mean bond length": {"bar": "missed, with an error in a change of 2.7% among films, against a bar of 2% and 22% for predicting no change", "least_change_taken_as_resolved": "4%"}, "mean coordination number": {"bar": "missed, with an error in a change of 13% (15% among films), against a bar of 10% and 69% for predicting no change", "least_change_taken_as_resolved": "17%"}}}, "density_g_per_cm3": {"mean": 6.583, "standard_error": 0.06, "cells": 6}, "youngs_modulus_gpa": {"mean": 114.789, "standard_error": 2.624, "cells": 6}, "refractive_index": {"mean": 2.153, "standard_error": 0.017, "cells": 4}, "static_dielectric_constant": {"mean": 14.712, "standard_error": 0.846, "cells": 4}, "mean_coordination": {"mean": 5.46, "standard_error": 0.054, "cells": 6}, "mean_bond_length_angstrom": {"mean": 2.104, "standard_error": 0.004, "cells": 6}, "formation_energy_ev_per_atom": {"mean": -1.747, "standard_error": 0.002, "cells": 6}, "reuss_lower_bound_on_youngs_modulus_gpa": 107.799, "neighbours": {"In": {"O": {"number": 5.73, "median_distance_angstrom": 2.161}}, "O": {"In": {"number": 1.931, "median_distance_angstrom": 2.161}, "Sn": {"number": 1.039, "median_distance_angstrom": 2.057}, "Zn": {"number": 0.575, "median_distance_angstrom": 1.998}}, "Sn": {"O": {"number": 5.697, "median_distance_angstrom": 2.057}}, "Zn": {"O": {"number": 4.426, "median_distance_angstrom": 1.998}}}, "notes_on_the_results": {"remarks": ["HSE06's highest filled and lowest empty levels at Γ, which may be a defect's, lie 1.99, 2.20, 2.32, 2.17 eV apart in the cells. It puts the six levels on each side of the gap 1.15 eV further apart, on average, than r²SCAN does.", "No Tauc gap is given, since the fitted line ends below the cells' lowest transitions.", "The cells' own indices are 2.203, 2.139, 2.129, 2.142, and those cells' mean density is 6.513 g/cm³."]}, "run_times": ["r²SCAN response to a field in our DFT code, 4 runs (97 to 99 atoms): 27 to 30 s each on one H100."]}